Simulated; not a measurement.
{"property": "how strain changes a hop's barrier", "host": "zinc-blende GaP", "formula": "GaP", "defect": "an interstitial Br", "symbol": "Br_i", "method": "Plane-wave PAW DFT, in a supercell of 256 sites with one k-point away from Γ, Gaussian smearing of 0.01 eV and no symmetry, at 0 K and without vibrations, dispersion or spin–orbit coupling. The starts are the lowest form and the highest saddle of the lowest path for long-range travel that a search with elastic bands had found in r²SCAN, without strain and with an older build. r²SCAN relaxed the atoms to 0.005 eV/Å without strain, and to 0.01 at each strain of the series. The saddle, to twice those forces, came from a minimum-mode search that tested its curvature and order once but not its ends, and was mostly followed by relaxations across that mode and our own Newton steps along it. HSE06 and PBEsol each moved the atoms again, without strain. Each method has its own lattice and elastic constants, and its cutoff's middle is 450 eV in r²SCAN, 390 eV in HSE06 and 390 eV in PBEsol. Each relaxed cell was searched for lower electronic states. A strained one starts from the unstrained structure and magnetic order, so another form may come lower under strain. Dipoles come from the stress less the perfect supercell's, averaged over the defect's own symmetry. Charged formation energies have Kumagai and Oba's correction, with r²SCAN's static permittivity and its slope in the strain. Their dipoles take the band edge's own slope, in place of the program's estimated offset. A barrier is a plain difference of energies.", "known_error": "This kind missed its check against measurements. The main methods missed five measured migration volumes, all small, by 93% of their mean size on average. Only one was in a host with a gap, germanium, where r²SCAN has the right sign but over twice the size. No saddle's anisotropy was checked. A migration volume can depend on the supercell's size, mostly in oxides and Ge. In r²SCAN a larger supercell changed 13 of 77 migration volumes by over 10% and 0.5 Å³, with a median of 19% among those. Ten of them were among the 32 in oxides, and two among the five in Ge.", "definitions": "Strain and stress are positive in tension. The conventional cell's a lies along x and its b in the plane of x and y, and tensors are listed as xx, yy, zz, yz, xz and xy. The elastic dipole is minus the formation energy's slope in the strain, with the atoms' chemical potentials fixed. The relaxation volume is that energy's slope in the pressure, where 1 Å³ is 6.24 meV/GPa. It's the crystal's change of volume at a fixed number of sites. An atom's listed neighbours are only its nearest, and may leave out bonds that are over about a tenth longer. A charged defect's values depend on where its electrons go, and have the Fermi level tied to the valence band's top unless they name the conduction band. Where a strain splits either edge, dipoles and slopes take its mean. The barrier is the saddle's energy over the lowest form's, which needn't lie beside it, and leaves out the defect's formation. The migration dipole is the saddle's less the mean over the lowest form's orientations, and a positive migration volume means that pressure raises the barrier. Under biaxial strain the crystal is a film on the named plane with a free face, and under uniaxial stress a bar along the named direction with free sides, both by linear elasticity. Slopes are for the printed orientation under each equivalent plane or direction. The series takes at each sign the one that lowers the energy most, as if the defect could turn, and does so for the form and the saddle separately, so it gives the easiest copy of this hop, which needn't be enough for long-range travel. The barrier's slopes hold only while a strain splits the lowest form's orientations by less than kT.", "notes": ["This charge needn't be the stable one at a given Fermi level."], "host_crystal": {"space_group": "F-43m", "a_b_c_Å": {"r²SCAN": [5.452, 5.452, 5.452], "HSE06": [5.465, 5.465, 5.465], "PBEsol": [5.438, 5.438, 5.438]}, "volume_per_atom_Å3": {"r²SCAN": 20.26, "HSE06": 20.4, "PBEsol": 20.1}, "bulk_modulus_GPa": {"r²SCAN": 88, "HSE06": 88, "PBEsol": 85}, "elastic_constants_in_r²SCAN_GPa": {"C11": 142, "C12": 61, "C44": 73}, "band_gap_eV": {"r²SCAN": 1.85, "HSE06": 2.27, "PBEsol": 1.46}, "gap_under_pressure_meV_per_GPa": {"r²SCAN": -19.1, "HSE06": -20.1, "PBEsol": -21.1}}, "lowest_form": {"charge": 1, "net_spin_μB": 0, "structure_in_r²SCAN": {"point_group_within_0.04_Å": "m", "in_words": "One Br lies between the sites, with 1 P at 2.23 Å and 1 Ga at 2.38 Å. One P has 1 Br at 2.23 Å and 3 Ga at 2.33 to 2.42 Å, and lies 0.93 Å from a site of P, which in the perfect crystal has 4 neighbours at a mean 2.36 Å. The host's other largest moves are Ga by 0.93 Å, Ga by 0.34 Å, Ga by 0.34 Å and P by 0.32 Å.", "nearest_atoms_Å": ["P 0.77 -0.77 0.21", "Br -0.77 0.77 -0.21", "Ga 1.70 -1.70 -1.72", "Ga -1.67 1.67 -2.22", "Ga -1.11 -1.83 1.31", "Ga 1.83 1.11 1.31", "P -2.74 2.74 -0.35"]}, "Bader_charges_and_volumes_in_r²SCAN": "Br -0.44 e and 24.5 Å³; P -0.41 e and 22.0 Å³; the perfect host's Ga +0.92 e and 14.7 Å³; the perfect host's P -0.92 e and 25.8 Å³", "elastic_dipole_eV": {"r²SCAN": [15.1, 15.1, 17.4, -7.2, 7.2, -6.7], "HSE06": [14.6, 14.6, 16.8, -7.0, 7.0, -6.4], "PBEsol": [13.6, 13.6, 15.9, -6.4, 6.4, -5.6]}, "relaxation_volume_Å3": {"r²SCAN": 28.9, "HSE06": 28.0, "PBEsol": 27.1}, "relaxation_volume_with_the_Fermi_level_at_the_conduction_band_Å3": {"r²SCAN": 25.9, "HSE06": 24.8, "PBEsol": 23.7}}, "saddle": {"charge": 1, "net_spin_μB": 0, "structure_in_r²SCAN": {"point_group_within_0.04_Å": "m", "in_words": "One Br lies between the sites, with 1 P at 2.18 Å and 2 Ga at 2.53 Å. One P has 1 Br at 2.18 Å and 2 Ga at 2.27 to 2.28 Å, and lies 0.98 Å from a site of P, which in the perfect crystal has 4 neighbours at a mean 2.36 Å. The host's other largest moves are Ga by 0.68 Å, Ga by 0.68 Å, Ga by 0.38 Å and Ga by 0.37 Å.", "nearest_atoms_Å": ["P 0.05 1.09 0.05", "Br -0.05 -1.09 -0.05", "Ga 1.59 1.73 1.59", "Ga -1.49 1.77 -1.49", "Ga 1.78 -1.69 -1.69", "Ga -1.69 -1.69 1.78"]}, "Bader_charges_and_volumes_in_r²SCAN": "Br -0.51 e and 24.8 Å³; P -0.38 e and 23.8 Å³", "elastic_dipole_eV": {"r²SCAN": [15.1, 24.2, 15.1, 0.2, -1.1, 0.2], "HSE06": [14.9, 23.4, 14.9, 0.2, -1.0, 0.2], "PBEsol": [13.8, 22.0, 13.8, 0.3, -0.4, 0.3]}, "relaxation_volume_Å3": {"r²SCAN": 33.1, "HSE06": 32.4, "PBEsol": 31.3}, "relaxation_volume_with_the_Fermi_level_at_the_conduction_band_Å3": {"r²SCAN": 30.1, "HSE06": 29.2, "PBEsol": 27.9}}, "hop": {"largest_moves_between_its_ends": "P by (1.0, 0.0, -1.0) Å and Br by (-0.9, 0.0, 0.9) Å", "barrier_eV": {"r²SCAN": 1.03, "HSE06": 1.04, "PBEsol": 1.1}, "migration_dipole_eV": {"r²SCAN": [-0.7, 8.3, -0.7, 0.2, -1.1, 0.2], "HSE06": [-0.4, 8.1, -0.4, 0.2, -1.0, 0.2], "PBEsol": [-0.5, 7.7, -0.5, 0.3, -0.4, 0.3]}, "migration_volume_Å3": {"r²SCAN": 4.2, "HSE06": 4.4, "PBEsol": 4.2}, "slopes_of_the_barrier": {"meV_per_%_of_biaxial_strain": {"(0 0 1), (1 0 0)": {"r²SCAN": -82, "HSE06": -81, "PBEsol": -76}, "(0 1 0)": {"r²SCAN": 86, "HSE06": 78, "PBEsol": 79}}, "meV_per_%_of_strain_under_uniaxial_stress": {"[1 1 0], [0 1 1]": {"r²SCAN": -42, "HSE06": -41, "PBEsol": -40}, "[1 -1 0], [0 1 -1]": {"r²SCAN": -39, "HSE06": -37, "PBEsol": -34}, "[1 0 -1]": {"r²SCAN": 31, "HSE06": 28, "PBEsol": 34}, "[1 0 1]": {"r²SCAN": 53, "HSE06": 48, "PBEsol": 43}}}, "classical_rates_with_an_assumed_prefactor_of_1e13_per_s": {"at_400_°C": {"log10_of_hops_per_s": {"r²SCAN": 5.3, "HSE06": 5.2, "PBEsol": 4.7}, "factor_at_1_GPa_of_pressure": {"r²SCAN": 0.64, "HSE06": 0.62, "PBEsol": 0.64}, "range_of_the_methods_in_decades": 0.6}}}, "agreement_of_the_methods": "Each of the defect's volumes and slopes has 3 methods. Of the 11 that aren't close to zero, they agree on every sign, and their range is a median 7% of the largest size.", "series_in_r²SCAN": {"hydrostatic_pressure": {"volume_change_%": [-1.5, 0.0, 1.5], "pressure_GPa": [1.36, 0.0, -1.27], "lowest_form": {"mean_distance_from_Br_to_its_1_nearest_P_Å": [2.221, 2.225, 2.229]}, "saddle": {"mean_distance_from_Br_to_its_1_nearest_P_Å": [2.172, 2.177, 2.181]}, "barrier_eV": [1.063, 1.029, 0.994]}, "biaxial_strain_on_(0 0 1)_unless_another_is_named": {"strain_%": [-2.0, -1.0, 0.0, 1.0, 2.0], "stress_GPa": [-3.24, -1.57, 0.0, 1.46, 2.83], "volume_change_per_unit_strain": 1.15, "lowest_form": {"plane": ["(0 0 1)", "(0 0 1)", null, "(0 1 0)", "(0 1 0)"], "mean_distance_from_Br_to_its_1_nearest_P_Å": [2.225, 2.224, 2.225, 2.23, 2.234]}, "saddle": {"plane": ["(0 1 0)", "(0 1 0)", null, "(0 0 1)", "(0 0 1)"], "mean_distance_from_Br_to_its_1_nearest_P_Å": [2.166, 2.171, 2.177, 2.179, 2.181]}, "barrier_eV": [0.891, 0.966, 1.029, 0.961, 0.897]}, "uniaxial_stress_along_[1 1 0]_unless_another_is_named": {"strain_%": [-1.0, 0.0, 1.0], "stress_GPa": [-1.52, 0.0, 1.45], "volume_change_per_unit_strain": 0.56, "lowest_form": {"direction": ["[1 1 0]", null, "[0 1 -1]"], "mean_distance_from_Br_to_its_1_nearest_P_Å": [2.225, 2.225, 2.226]}, "saddle": {"direction": ["[1 0 1]", null, "[1 1 0]"], "mean_distance_from_Br_to_its_1_nearest_P_Å": [2.174, 2.177, 2.179]}, "barrier_eV": [1.058, 1.029, 1.066]}}, "run_times": ["r²SCAN relaxation and search for lower states of the perfect supercell, in the DFT code (256 atoms): 176 s on 32 vCPUs (AMD EPYC).", "r²SCAN relaxation and search for lower states, in the DFT code (257 atoms): 258 s on 32 vCPUs (AMD EPYC 9755).", "r²SCAN relaxations and searches for lower states under strain of the perfect supercell, in the DFT code, 6 runs (256 atoms): 272 to 649 s each on 32 vCPUs (AMD EPYC).", "r²SCAN relaxations and searches for lower states under strain, in the DFT code (257 atoms): 2,038 s on 32 vCPUs (AMD EPYC 9755).", "r²SCAN saddle search and search for lower states, in the DFT code (257 atoms): 1,542 s on 32 vCPUs (AMD EPYC 9755).", "r²SCAN saddle searches and searches for lower states under strain, in the DFT code (257 atoms): 3,331 s on 32 vCPUs (AMD EPYC 9755).", "HSE06 relaxation and search for lower states of the perfect supercell, in the DFT code (256 atoms): 56 s on one H200.", "HSE06 relaxation and search for lower states, in the DFT code (257 atoms): 57 s on one H100.", "HSE06 saddle search and search for lower states, in the DFT code (257 atoms): 64 s on one H100.", "PBEsol relaxation and search for lower states of the perfect supercell, in the DFT code (256 atoms): 196 s on 16 vCPUs (AMD EPYC).", "PBEsol relaxation and search for lower states, in the DFT code (257 atoms): 401 s on 16 vCPUs (AMD EPYC 9755).", "PBEsol saddle search and search for lower states, in the DFT code (257 atoms): 426 s on 16 vCPUs (Intel Xeon 6975P-C)."]}